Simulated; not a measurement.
{"formula": "Ta2VB2", "space_group": "P4/mbm", "property": "electric field gradients and quadrupole couplings", "method": {"name": "r²SCAN", "program": "dft", "known_error": "In our tests on 74 crystals, 83 quadrupole couplings of various elements lay typically 10% from the measured ones, and within 25% four times in five, though small ones can be far off."}, "notes": ["The gradients are for atoms at rest. Vzz is the tensor's principal value of largest size. A coupling is the size of eQVzz/h, for the isotope's tabulated quadrupole moment Q (Stone, IAEA, INDC(NDS)-0833, 2021).", "Spin–orbit coupling is left out, which can move the gradients at and beside Ta. In our tests it moved some heavy elements' by next to nothing, and Bi's in Bi₂Se₃ by over half."], "caution": "Some of these results are doubtful; see the notes after them.", "values": {"sites": {"Ta": {"Vzz_1e21_V_per_m2": 4.41, "asymmetry": 0.05, "isotope": "181Ta", "quadrupole_coupling_size_MHz": 338, "highest_NQR_line_MHz": 72.5}, "V": {"Vzz_1e21_V_per_m2": 0.32, "asymmetry": 0.0, "isotope": "51V", "quadrupole_coupling_size_MHz": 0.397, "highest_NQR_line_MHz": 0.085}, "B": {"Vzz_1e21_V_per_m2": 0.13, "asymmetry": 0.33, "Vzz_axis": "at right angles to c (towards a neighbouring B)", "isotope": "11B", "quadrupole_coupling_size_MHz": 0.127, "highest_NQR_line_MHz": 0.065}}}, "structure": {"cell": {"a": 5.993, "c": 3.237}, "sites": [["Ta", "4g", 0.1805, 0.6805, 0], ["V", "2b", 0, 0, 0.5], ["B", "4h", 0.3902, 0.8902, 0.5]], "relaxed_in": "r²SCAN", "starting_structure": "a calculated one from the Open Quantum Materials Database"}, "ground_state": {"method": "r²SCAN", "program": "dft", "energy_above_hull_meV_per_atom": 0, "magnetic_order": "none"}, "notes_on_the_results": {"notes": ["By Löwdin's projections, B's p orbital along the axis of Vzz holds 0.88 electrons, and the two across it 0.95 each on average. These counts move charge from anions to cations, so they compare only between sites with like neighbours, and to about 0.03 electron. In our tests an imbalance of under 0.2 electron followed the gradient poorly.", "At Ta and V, a coarser mesh of k-points may change the gradient by up to a quarter, or by 0.04 × 10²¹ V/m² where it is small."]}, "run_times": {"this_property": ["r²SCAN single point with electric field gradients (10 atoms, 3,332 k-points): 12 s on 16 vCPUs (AMD EPYC).", "r²SCAN single point with electric field gradients (10 atoms, 1,620 k-points): 22 s on 4 vCPUs (AMD EPYC).", "r²SCAN single point (10 atoms, 720 k-points): 16 s on 4 vCPUs (AMD EPYC).", "Together these used 5.7 vCPU-minutes."]}}